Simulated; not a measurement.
{"formula": "Cs3GdP2S8", "space_group": "P2_1", "property": "relaxed structure and formation energy", "method": {"name": "r²SCAN+rVV10", "program": "dft"}, "notes": ["A learned potential took the relaxation's first steps, and DFT finished it. No distortion of lower symmetry was looked for, except any that an order of spins or orbitals brings, so the crystal may be unstable against one.", "The hull is built from a list of measured and predicted phases of these elements, in the same method. Most of those were relaxed by a learned potential and then loosely by DFT, which in a few left the potential's cell as it was.", "A label such as Cs1 counts that element's sites, in the structure's order.", "Our list of phases has no other structure of this formula, so none was compared.", "The gap in r²SCAN+rVV10 is typically 20 to 30% too narrow, by our tests.", "r²SCAN+rVV10 can choose the wrong magnetic order, or give one to a crystal that really has none."], "caution": "Some of these results are doubtful; see the notes after them.", "values": {"formation_energy_eV_per_atom": -1.296, "energy_above_hull_meV_per_atom": 0, "cohesive_energy_eV_per_atom": 4.03, "band_gap_eV": 2.26, "gap_is_direct": false, "least_direct_gap_eV": 2.3, "density_g_per_cm3": 3.68, "volume_Å3_per_atom": 28.17, "magnetic_order": "ferromagnetic", "kind_of_order_is_decided_in_this_method": false, "net_moment_μB_per_formula_unit": 7.0, "dimensions_of_bonding": 3, "is_polar": true, "nearest_neighbours_Å": {"P–S": 2.01, "Gd–S": 2.81, "Cs–S": 3.4}, "neighbours": {"Cs1": "9 S at 3.46 to 3.78 Å", "Cs2": "11 S at 3.40 to 4.06 Å", "Cs3": "10 S at 3.47 to 4.11 Å [1 more S at 4.83 Å]", "Gd": "8 S at 2.81 to 3.23 Å and 1 P at 3.12 Å [1 more P at 3.54 Å]", "P1": "4 S at 2.01 to 2.07 Å and 1 Gd at 3.12 Å", "P2": "4 S (2 at 2.04 and 2 at 2.05 Å)", "S1": "1 P at 2.01 Å and 5 Cs at 3.46 to 3.69 Å", "S2, S3, S4, S6 and S8": "1 P at 2.04 to 2.07 Å, 1 Gd at 2.81 to 2.89 Å and 4 Cs at 3.50 to 4.11 Å", "S5": "1 P at 2.04 Å, 1 Gd at 3.23 Å and 4 Cs at 3.47 to 3.73 Å", "S7": "1 P at 2.05 Å, 2 Gd at 2.86 and 3.04 Å and 1 Cs at 3.40 Å"}, "shortest_distances_of_other_pairs_Å": {"Cs–P": 3.77}, "lowest_mixture_of_other_formulas": [{"formula": "Cs2GdP2S7", "space_group": "C2", "share_of_atoms": 0.595, "formation_energy_eV_per_atom": -1.227, "structure_is_by_analogy": true}, {"formula": "Cs3PS4", "space_group": "Pnma", "share_of_atoms": 0.222, "formation_energy_eV_per_atom": -1.246, "structure_is_from": "OQMD"}, {"formula": "Cs4P2S9", "space_group": "C2/c", "share_of_atoms": 0.12, "formation_energy_eV_per_atom": -0.973, "structure_is_by_analogy": true}, {"formula": "Gd10S19", "space_group": "P4_2/n", "share_of_atoms": 0.063, "formation_energy_eV_per_atom": -2.096, "structure_is_from": "the Materials Project"}], "energy_above_that_mixture_meV_per_atom": -40}, "structure": {"cell": {"a": 9.815, "b": 6.88, "c": 11.68, "beta": 90.17}, "sites": [["Cs", "2a", 0.0984, 0.0001, 0.3417], ["Cs", "2a", 0.1262, 0.5, 0.0799], ["Cs", "2a", 0.3477, 0.504, 0.5535], ["Gd", "2a", 0.3949, 0.9828, 0.8518], ["P", "2a", 0.1433, 0.0037, 0.6882], ["P", "2a", 0.4091, 0.0239, 0.1539], ["S", "2a", 0.0411, 0.5057, 0.387], ["S", "2a", 0.1671, 0.7587, 0.7887], ["S", "2a", 0.173, 0.2397, 0.7936], ["S", "2a", 0.2375, 0.003, 0.055], ["S", "2a", 0.3107, 0.0023, 0.5848], ["S", "2a", 0.4008, 0.26, 0.2605], ["S", "2a", 0.4354, 0.5834, 0.9581], ["S", "2a", 0.4325, 0.777, 0.2487]], "relaxed_in": "r²SCAN+rVV10", "before_relaxation": {"source": "a guess, made by putting other elements into another crystal's structure, and relaxing or resizing it with learned potentials", "space_group": "P2_1", "cell": {"a": 10.039, "b": 6.972, "c": 12.028, "beta": 91.21}, "sites": [["Cs", "2a", 0.1079, 0, 0.3398], ["Cs", "2a", 0.1331, 0.5051, 0.0808], ["Cs", "2a", 0.3324, 0.507, 0.5685], ["Gd", "2a", 0.3899, 0.9884, 0.8532], ["P", "2a", 0.1403, 0.0053, 0.6924], ["P", "2a", 0.4161, 0.0302, 0.148], ["S", "2a", 0.037, 0.5039, 0.3869], ["S", "2a", 0.1627, 0.7667, 0.7919], ["S", "2a", 0.1649, 0.2381, 0.7948], ["S", "2a", 0.2456, 0.0099, 0.0533], ["S", "2a", 0.3071, 0.0058, 0.5983], ["S", "2a", 0.4101, 0.2624, 0.2515], ["S", "2a", 0.4363, 0.5889, 0.9615], ["S", "2a", 0.442, 0.7885, 0.2412]]}}, "notes_on_the_results": {"notes": ["The lowest orders that were compared lie within 1 meV per magnetic atom of each other, so in this method the crystal would order only below about 10 K, if at all, unless other pairs of spins couple more strongly.", "Through its 8 S, Gd shares a face with 1 P, edges with 2 P, and corners with 2 Gd and 1 P. Through its 4 S, P1 shares a face with 1 Gd. Through its 4 S, P2 shares edges with 2 Gd, and a corner with 1 Gd. That count leaves out Cs.", "The formation energy is relative to bcc Cs, ferromagnetic hcp Gd, black P (measured enthalpies usually start from red P or else from white P, which lies higher) and orthorhombic S₈.", "The magnetic order is undecided, since the lowest states are too close to rank with confidence.", "The gap depends on the order: in r²SCAN+rVV10 and on the same k-points, another state, with opposed spins and no net moment, has a gap that is 0.08 eV wider.", "The band gap runs from the top of the valence bands at the zone-boundary point k = (0.5, 0, 0) in the majority spin to the bottom of the conduction bands at Γ in the other. The least direct gap within one spin lies at Γ. Here k is in the reciprocal axes of the conventional cell."], "on_the_method": {"known_error": "On compounds with a large volume per atom in our tests, it missed measured formation enthalpies by 0.06 eV per atom and volumes by 1.7% on average. Its competing phases and elements may have used any of our builds. Put on one zero, their energies agreed within 0.13 meV per atom in nine of ten, but about one magnetic run in fifty ended in another state."}}, "run_times": {"relaxation_and_ground_state": ["The learned potential PET-OMat, first guess at the structure, which DFT may not use (28 atoms): 9 s on 4 vCPUs (AMD EPYC).", "r²SCAN+rVV10 single point, 14 runs (spin-polarised): from 9 s (28 atoms, 12 k-points) to 83 s (28 atoms, 48 k-points) on 16 vCPUs, summing to 6.0 min.", "r²SCAN+rVV10 relaxation (28 atoms, 12 k-points, spin-polarised, 8 steps): 22 s on 16 vCPUs (AMD EPYC).", "r²SCAN+rVV10 single point with band energies, 2 runs (28 atoms, 48 k-points, spin-polarised): 52 s (bands at 20 k-points) and 73 s (bands at 59 k-points) on 16 vCPUs.", "Together these used 2.3 vCPU-hours."]}}